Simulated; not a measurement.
{"formula": "Fr3CrF7", "space_group": "Pbam", "property": "magnetic ground state among collinear orders", "method": {"name": "r²SCAN+U (U = 1 eV on Cr)", "program": "dft", "known_error": "On oxides and halides with a U in our tests, it told rightly whether a magnet has a net moment or is an antiferromagnet in 158 of 184, missed measured ordered moments by 0.3 μB on average, and gave an order to 10 of 11 that really have none."}, "notes": ["The moments are spins alone, and a site's is that within a sphere whose radius is about 0.4 of its atom's shortest bond.", "The values with spin–orbit coupling rest on a further run, with no atom moved and the spins started along c. All the others leave it out.", "Nearly all the compounds of Fr from which the hull is built are copies of like elements' compounds, so a missing competing phase is likelier than usual.", "In our tests on five chlorides and bromides, the gap in r²SCAN with a U was up to 1.5 eV too narrow. We have tested no fluoride, whose gap may be several eV too narrow.", "With a U, an order of the d orbitals can distort a crystal far more than it really does."], "caution": "Some of these results are doubtful; see the notes after them.", "structure": {"cell": {"a": 8.471, "b": 8.531, "c": 6.412}, "sites": [["Fr", "2a", 0, 0, 0], ["Fr", "4h", 0.1909, 0.3086, 0.5], ["Cr", "2c", 0, 0.5, 0], ["F", "2b", 0, 0, 0.5], ["F", "4g", 0.1503, 0.3462, 0], ["F", "8i", 0.1091, 0.6055, 0.2029]], "relaxed_in": "r²SCAN+U (U = 1 eV on Cr)", "starting_structure": "a guess, made by putting other elements into another crystal's structure, with its cell estimated from like compounds, by learned potentials and a fit to DFT's volumes"}, "values": {"magnetic_order": "ferromagnetic", "kind_of_order_is_decided_in_this_method": false, "net_moment_μB_per_formula_unit": 2.0, "magnetisation_T": 0.1, "site_moments_μB": {"Cr": 1.63}, "with_spin_orbit": {"sizes_of_spin_moments_μB": {"Cr": 1.63}, "net_spin_moment_μB_per_formula_unit": 2.0}, "without_it_on_the_same_k_points": {"sizes_of_spin_moments_μB": {"Cr": 1.63}, "net_spin_moment_μB_per_formula_unit": 2.0}, "list_of_orders": [{"order": "parallel spins", "energy_meV_per_magnetic_atom": 0}, {"order": "spins opposed in none of the Cr–Cr pairs at 6.01 Å and all at 6.41 Å", "energy_meV_per_magnetic_atom": 0.0}, {"order": "spins opposed in all of the Cr–Cr pairs at 6.01 Å and all at 6.41 Å", "energy_meV_per_magnetic_atom": 0.1}, {"order": "spins opposed in half of the Cr–Cr pairs at 6.01 Å and none at 6.41 Å", "energy_meV_per_magnetic_atom": 0.1}]}, "ground_state": {"method": "r²SCAN+U", "program": "dft", "energy_above_hull_meV_per_atom": 0}, "notes_on_the_results": {"notes": ["By their coarse meshes of k-points, the list's energies can be several meV off.", "The lowest orders that were compared lie within 1 meV per magnetic atom of each other, so in this method the crystal would order only below about 10 K, if at all, unless other pairs of spins couple more strongly.", "The crystal's structure is within 0.1 Å of space group P4/mbm.", "The crystal's relaxation began in space group P4/mbm with 22 atoms in the primitive cell, and didn't keep that symmetry.", "The magnetic order is undecided, since the lowest states are too close to rank with confidence. One of them has opposed spins and no net moment, and the values are for another.", "This is the lowest state found from seven collinear starts. The list's distances and energies, per Cr, are from rougher runs with fewer k-points, on the structure relaxed from parallel spins. The list leaves out further states, from +0.1 up.", "The electrons with a U may settle in several states, and this is the lowest that a search found in this cell. The orbitals with a U have less symmetry than the starting structure, and the atoms were free to follow."]}}